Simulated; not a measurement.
{"formula": "ZrSiS", "space_group": "P4/nmm", "property": "relaxed structure and ground state", "method": {"name": "PBE", "program": "dft", "in_general": "The crystal is relaxed with density functional theory in a plane-wave PAW code, using PBE, a GGA functional, with spin. DFT starts from a learned potential's guess (PET-MAD or PET-OMat) where that lies near the starting structure, and from the starting structure too where the guess goes far. A few collinear magnetic orders are tried wherever a moment survives, and the relaxation keeps the starting symmetry unless such an order lowers it. All this is at 0 K, for perfectly ordered crystals, without zero-point energy, spin–orbit coupling, a Hubbard U or long-range dispersion forces."}, "values": {"volume_Å3_per_atom": 17.13, "density_g_per_cm3": 4.89, "formation_energy_eV_per_atom": -1.232, "band_gap_eV": 0.0, "magnetic_order": "none"}, "structure": {"origin_choice": 2, "cell": {"a": 3.551, "c": 8.153}, "sites": [["Zr", "2c", 0.25, 0.25, 0.2687], ["Si", "2a", 0.75, 0.25, 0], ["S", "2c", 0.25, 0.25, 0.6222]], "relaxed_in": "PBE", "starting_structure": "a measured one from the Crystallography Open Database", "before_relaxation": {"space_group": "P4/nmm", "origin_choice": 2, "cell": {"a": 3.55, "c": 8.07}, "sites": [["Zr", "2c", 0.25, 0.25, 0.271], ["Si", "2a", 0.75, 0.25, 0], ["S", "2c", 0.25, 0.25, 0.622]]}}, "measured": ["Measured at an unlisted temperature: a = 3.550 Å and c = 8.070 Å (Onken et al., Zeitschrift für anorganische und allgemeine Chemie 333, 267, 1964; COD 1538429). The relaxed volume is 1.1% larger. In the measured cell, the relaxed fractional coordinates put every atom within 0.02 Å of its measured place."], "notes_on_the_results": {"notes": ["Relaxed ZrSiS: space group P4/nmm, 6 atoms in the primitive cell, 17.13 Å³ per atom, 4.89 g/cm³", "Neighbours: Zr has 5 S (4 at 2.66 and 1 at 2.88 Å), 4 Si at 2.82 Å and 4 Zr at 3.55 Å. Si has 4 Si at 2.51 Å and 4 Zr at 2.82 Å. S has 5 Zr (4 at 2.66 and 1 at 2.88 Å) [SZr₅ square pyramid].", "Formation energy: −1.232 eV per atom, from hcp Zr (space group P6_3/mmc), Si (space group Fd-3m) and orthorhombic S₈ (space group Fddd).", "Magnetism: no moments. No lower state came from starting with parallel spins.", "Band gap (PBE): none, as the valence and conduction bands overlap, by at least 0.41 eV. The density of states at the Fermi level, averaged over about 0.1 eV, is 0.14 per eV per atom."]}, "run_times": {"this_calculation": ["PBE single point, 5 runs (6 atoms): from 5 s (294 k-points, light settings) to 12 s (294 k-points, spin-polarised, light settings) on 4 vCPUs (Intel Xeon), summing to 37 s.", "PBE relaxation (6 atoms, 384 k-points, 6 steps): 31 s on 4 vCPUs (Intel Xeon).", "PBE single point with band energies, 4 runs (6 atoms, 432 k-points): from 5 s (bands at 20 k-points) to 28 s (bands at 620 k-points) on 4 vCPUs (Intel Xeon), summing to 48 s.", "Together these used 7.7 vCPU-minutes."]}}